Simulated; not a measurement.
{"formula": "CuRhAsO6", "space_group": "Cc", "property": "magnetic ordering temperature, exchange couplings and magnons", "method": {"name": "r²SCAN+U (U = 3 eV on Cu) fit to collinear orders' energies, with a classical Monte Carlo", "program": "The DFT code and UppASD 6.0.2", "known_error": "Our tests had too few crystals with such spins to give its error."}, "notes": ["These values belong to the calculated collinear order, which may well not be the real one, and another order would have others.", "The couplings are from the energies of collinear orders, with the relaxed crystal held. 23 runs were made, in cells of up to 36 atoms. The k-meshes have 54 to 108 points.", "Without a U, this fit gave KCuF₃ five times its measured temperature, so with spins on Cu its temperatures may be far too high.", "The Curie–Weiss temperature is much rougher than an ordering temperature, and can have the wrong sign where couplings compete.", "A coupling's neighbours are the number of such pairs that an atom of its first site has, on average.", "With a U the couplings and magnons may still be too strong. Classical spins order too low, which can hide that in the temperature.", "The remaining notes are on the crystal's structure and ground state.", "r²SCAN+U can choose the wrong magnetic order, or give one to a crystal that really has none.", "Where Cu is beyond divalent, the gap and the moments can be false: r²SCAN with a U gave both to LaCuO₃, whose films are paramagnetic metals (Wang et al., arXiv:2504.07369, 2025).", "With a U, an order of the d orbitals can distort a crystal far more than it really does."], "caution": "Some of these results are doubtful; see the notes after them.", "values": {"neel_temperature_K": 272, "mean_field_temperature_K": 406, "curie_weiss_temperature_K": 123, "model_keeps_the_order": null, "magnon_bandwidth_meV": null, "mean_spins_with_what_they_induce_μB": {"Cu": 1.6, "Rh": 1.4}, "chief_couplings": [{"pair": "Cu–Rh", "distance_Å": 3.45, "neighbours": 1, "spins": "opposed", "J_meV": -6.5}, {"pair": "Cu–Rh", "distance_Å": 3.47, "neighbours": 1, "spins": "parallel", "J_meV": -3.2}, {"pair": "Cu–Rh", "distance_Å": 3.57, "neighbours": 1, "spins": "opposed", "J_meV": -3.5}, {"pair": "Cu–Rh", "distance_Å": 3.59, "neighbours": 1, "spins": "parallel", "J_meV": -3.4}, {"pair": "Cu–Rh", "distance_Å": 3.77, "neighbours": 1, "spins": "opposed", "J_meV": 5.1}, {"pair": "Cu–Rh", "distance_Å": 3.77, "neighbours": 1, "spins": "parallel", "J_meV": 4.7}, {"pair": "Rh–Rh", "distance_Å": 4.9, "neighbours": 2, "spins": "parallel", "J_meV": 17.1}, {"pair": "Rh–Rh", "distance_Å": 4.9, "neighbours": 2, "spins": "parallel", "J_meV": 14.0}, {"pair": "Rh–Rh", "distance_Å": 5.06, "neighbours": 2, "spins": "parallel", "J_meV": 16.8}, {"pair": "Rh–Rh", "distance_Å": 5.06, "neighbours": 2, "spins": "opposed", "J_meV": -5.1}, {"pair": "Rh–Rh", "distance_Å": 5.17, "neighbours": 2, "spins": "opposed", "J_meV": 2.6}, {"pair": "Rh–Rh", "distance_Å": 5.48, "neighbours": 2, "spins": "opposed", "J_meV": -2.1}]}, "structure": {"cell": {"a": 5.064, "b": 8.394, "c": 8.772, "beta": 95.66}, "sites": [["Cu", "4a", 0, 0.0003, 0], ["Rh", "4a", 0.0012, 0.3373, 0.7512], ["As", "4a", 0.0008, 0.327, 0.2508], ["O", "4a", 0.123, 0.4898, 0.1359], ["O", "4a", 0.1496, 0.1769, 0.1342], ["O", "4a", 0.1766, 0.1716, 0.6367], ["O", "4a", 0.3227, 0.3263, 0.3667], ["O", "4a", 0.3495, 0.3229, 0.8684], ["O", "4a", 0.3768, 0.0111, 0.8656]], "relaxed_in": "r²SCAN+U (U = 3 eV on Cu)", "starting_structure": "a calculated one from the Alexandria database"}, "ground_state": {"method": "r²SCAN+U", "program": "dft", "energy_above_hull_meV_per_atom": 106, "magnetic_order": "antiferromagnetic"}, "notes_on_the_results": {"notes": ["Some of its fitted couplings may be false, so none of these values can be relied on.", "They are fitted to E = −Σ J e·e over pairs of unit vectors, so a positive J favours parallel spins. There are 16 couplings, out to 5.5 Å, which take in those of longer bonds. Of the couplings, 4 are too small to tell from none, and taken as none. The fit misses the energies by 1.3 meV per spin, where those energies span 47 meV per spin. So large a misfit could hide weak couplings that matter, so the results are rough.", "All of one atom's couplings add up to: Cu +3.06, Rh +108 meV. In such a sum each counts as positive where it favours this order. In the model, parallel spins lie 9.5 meV per spin above this order, with the structure held.", "Cooled in UppASD, the model ends in a spiral or canted state, 0.10 meV per spin below this order. That gain is 0.3% of the cooled state's energy. In that state the Cu–Rh pairs at 3.47 Å that are parallel in this order have a mean cosine of +0.47, and the Cu–Rh pairs at 3.77 Å that are opposed in this order have a mean cosine of −0.68. The gain is under twice what the fit misses its own energies by, so it doesn't show which state is really lower.", "In a classical Monte Carlo (UppASD) the cooled state orders at 272 K, against 406 K in mean field. That state isn't the collinear order that was calculated, but is nearly level with it and has no net moment either, so its temperatures are taken for the crystal's.", "The fit has strong couplings of opposite signs at about 5.1 Å. They may stand in for a longer bond that it lacks, in which case its ordering temperature and magnons may be far off.", "With the same couplings, quantum spins that all had one S would have mean-field and Curie–Weiss temperatures (S + 1)/S times as large as these classical ones. But the model's moments differ in size, and if the real spins do too, no such factor holds.", "The remaining notes are on the crystal's structure and ground state.", "The crystal's structure is within 0.1 Å of space group C2/c.", "The crystal's relaxation began in space group P-31c with 18 atoms in the primitive cell, and didn't keep that symmetry.", "The crystal has moments on Rh, which has no U, and in our tests on such compounds so narrow a gap in r²SCAN+U was typically a seventh of HSE06's.", "The ground state leaves out spin–orbit coupling, which is strong on Rh, and can change or remove the moments, and with them the order and any gap."]}, "run_times": {"this_property": ["r²SCAN+U single point, 23 runs (spin-polarised): from 17 s (18 atoms, 108 k-points) to 81 s (36 atoms, 54 k-points) on 16 vCPUs (AMD EPYC), summing to 18 min.", "UppASD, classical Heisenberg Monte Carlo temperature scan with the model's ground state (4 spins and 24 couplings per cell, supercells of some thousands of spins): 61 s on 16 vCPUs (AMD EPYC).", "Together these used 5.2 vCPU-hours."]}}